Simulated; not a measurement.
{"formula": "Hf2Ta3Ga4", "space_group": "P2_1/c", "property": "electric field gradients and quadrupole couplings", "method": {"name": "r²SCAN", "program": "dft", "known_error": "In our tests on 74 crystals, 83 quadrupole couplings of various elements lay typically 10% from the measured ones, and within 25% four times in five, though small ones can be far off."}, "notes": ["The gradients are for atoms at rest. Vzz is the tensor's principal value of largest size. A coupling is the size of eQVzz/h, for the isotope's tabulated quadrupole moment Q (Stone, IAEA, INDC(NDS)-0833, 2021). A site's number counts its element's sites in the structure's order.", "Spin–orbit coupling is left out, which can move the gradients at and beside Hf and Ta. In our tests it moved some heavy elements' by next to nothing, and Bi's in Bi₂Se₃ by over half."], "caution": "Some of these results are doubtful; see the notes after them.", "structure": {"cell": {"a": 7.002, "b": 6.988, "c": 6.804, "beta": 110.06}, "sites": [["Hf", "4e", 0.3133, 0.1642, 0.4362], ["Ta", "2a", 0, 0, 0], ["Ta", "4e", 0.2458, 0.6894, 0.2559], ["Ga", "4e", 0.0229, 0.1276, 0.6347], ["Ga", "4e", 0.4255, 0.5296, 0.645]], "relaxed_in": "r²SCAN", "starting_structure": "a guess, made by putting other elements into another crystal's structure, and relaxing or resizing it with learned potentials"}, "values": {"sites": {"Hf": {"Vzz_1e21_V_per_m2": -8.93, "asymmetry": 0.99, "isotope": "177Hf", "quadrupole_coupling_size_MHz": 728, "highest_NQR_line_MHz": 139}, "Ta1": {"Vzz_1e21_V_per_m2": 14.4, "asymmetry": 0.93, "isotope": "181Ta", "quadrupole_coupling_size_MHz": 1101, "highest_NQR_line_MHz": 214}, "Ta2": {"Vzz_1e21_V_per_m2": 7.65, "asymmetry": 0.77, "isotope": "181Ta", "quadrupole_coupling_size_MHz": 586, "highest_NQR_line_MHz": 118}, "Ga1": {"Vzz_1e21_V_per_m2": 5.21, "asymmetry": 0.48, "Vzz_axis": "at 37° to its shortest bond (to Ga)", "isotope": "69Ga", "quadrupole_coupling_size_MHz": 21.5, "highest_NQR_line_MHz": 11.2}, "Ga2": {"Vzz_1e21_V_per_m2": -5.72, "asymmetry": 0.08, "Vzz_axis": "towards a neighbouring Ta", "isotope": "69Ga", "quadrupole_coupling_size_MHz": 23.7, "highest_NQR_line_MHz": 11.8}}}, "ground_state": {"method": "r²SCAN", "program": "dft", "energy_above_hull_meV_per_atom": 0, "magnetic_order": "none"}, "notes_on_the_results": {"notes": ["By Löwdin's projections, Ga1's p orbital along the axis of Vzz holds 0.81 electrons, and the two across it 0.89 each on average; Ga2's p orbital along the axis of Vzz holds 0.90 electrons, and the two across it 0.84 each on average. These counts move charge from anions to cations, so they compare only between sites with like neighbours, and to about 0.03 electron. In our tests an imbalance of under 0.2 electron followed the gradient poorly.", "At Hf, Ta1 and Ta2, a coarser mesh of k-points may change the gradient by up to a quarter, or by 0.04 × 10²¹ V/m² where it is small.", "Where the asymmetry is near 1, Vzz's sign and axis say little."]}, "run_times": {"this_property": ["r²SCAN single point with electric field gradients, 2 runs (18 atoms): 35 s (280 k-points) and 92 s (576 k-points) on 16 vCPUs (Intel Xeon).", "r²SCAN single point (18 atoms, 280 k-points): 56 s on 16 vCPUs (Intel Xeon).", "Together these used 49 vCPU-minutes."]}}